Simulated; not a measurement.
{"formula": "SrCaTi2O6", "space_group": "Pmc2_1", "property": "lattice thermal conductivity", "of": {"temperature_K": 300}, "method": {"name": "the phonons' Boltzmann equation with three-phonon, four-phonon and isotope scattering, and wave-like tunnelling between branches, on forces from r²SCAN", "program": "The DFT code, phono3py 4.13 and FourPhonon 1.3, with our own scripts for the force constants", "known_error": "In our test of r²SCAN near 300 K on 7 crystals with such strongly damped phonons, it was typically a factor of 1.4 from the measured value, and mostly too low."}, "notes": ["Sr and Ca are ordered here on sites with like surroundings, over which a real sample may mix them at random. The conductivity is the ordered model's. Scattering by disorder is left out, so the disordered alloy's may be several times lower, above all where it mixes unlike masses.", "The conductivity is a mean over directions, for the perfect lattice as it is at 0 K, whether or not that survives to this temperature.", "The force constants were fitted to the forces in 70 randomly displaced supercells, with Born charges found by perturbation theory with r²SCAN.", "The strongest bonds set the cubic forces' share, which says little of a loosely held atom.", "The carriers' medians are weighted by the heat that each mode carries, and that of the free path needn't be the product of the other two. These medians follow whichever modes still carry the heat, so more scattering can raise them.", "Branches are counted from the lowest at each wavevector.", "The phonons' mesh has 405 wavevectors, and a listed mode's share of the heat is that of all its equivalent wavevectors together. The modes nearest Γ also stand for the longer waves that the mesh misses, so their shares, and those of the lowest frequencies, depend on the mesh.", "Tunnelling between branches is in the conductivity, and is left out of the shares of the heat and of the medians.", "An element's sites are numbered in the order in which the structure lists them.", "Wavevectors q are in the reciprocal axes of the conventional cell.", "The remaining notes are on the crystal's structure and ground state.", "The gap in r²SCAN is typically 20 to 30% too narrow, by our tests."], "caution": "Some of these results are doubtful; see the notes after them.", "values": {"conductivity_W_per_m_K": 3.4, "conductivity_by_axis_W_per_m_K": {"a": 3.8, "b": 3.1, "c": 3.4}, "isotopically_pure_conductivity_W_per_m_K": 3.4, "conductivity_in_100_nm_grains_W_per_m_K": 3.2, "conductivity_by_axis_within_one_100_nm_grain_W_per_m_K": {"a": 3.5, "b": 2.9, "c": 3.1}, "frequency_below_which_heat_is_carried_in_100_nm_grains_cm-1": {"50%": 175, "90%": 379}, "percent_of_heat_by_the_lowest_three_branches_in_100_nm_grains": 42, "lattice_thermal_diffusivity_mm2_per_s": 1.2, "isochoric_heat_capacity_MJ_per_m3_K": 2.82, "heat_carriers": {"median_free_path_nm": 2.7, "median_speed_km_per_s": 3.2, "median_lifetime_ps": 1.4, "percent_of_heat_capacity_that_carries_half_the_heat": 3.3}, "frequency_below_which_heat_is_carried_cm-1": {"50%": 119, "90%": 367}, "percent_of_heat_by_frequency_cm-1": {"0 to 50": 16, "50 to 100": 31, "100 to 150": 6, "150 to 200": 11, "200 to 250": 9, "250 to 300": 8, "300 to 350": 6, "350 to 400": 5, "400 to 450": 4, "over 450": 3}, "percent_of_heat_by_branch": {"1": 16, "2": 18, "3": 15, "4": 1, "5": 0, "6": 1, "7 to 60": 50}, "modes_that_carry_the_most_heat": [{"branch": 3, "at": "q = (0, 0, 1/9)", "equivalent_wavevectors": 2, "frequency_cm-1": 55, "speed_km_per_s": 7.7, "lifetime_ps": 10.0, "percent_of_heat": 3.9}, {"branch": 3, "at": "q = (0, 1/9, 0)", "equivalent_wavevectors": 2, "frequency_cm-1": 53, "speed_km_per_s": 7.4, "lifetime_ps": 8.9, "percent_of_heat": 3.2}, {"branch": 2, "at": "q = (1/5, 0, 0)", "equivalent_wavevectors": 2, "frequency_cm-1": 41, "speed_km_per_s": 4.4, "lifetime_ps": 13, "percent_of_heat": 2.3}, {"branch": 1, "at": "q = (1/5, 0, 0)", "equivalent_wavevectors": 2, "frequency_cm-1": 41, "speed_km_per_s": 4.5, "lifetime_ps": 13, "percent_of_heat": 2.3}, {"branch": 2, "at": "q = (1/5, 1/9, 1/9)", "equivalent_wavevectors": 8, "frequency_cm-1": 58, "speed_km_per_s": 4.0, "lifetime_ps": 5.8, "percent_of_heat": 2.2}, {"branch": 1, "at": "q = (0, 1/9, 1/9)", "equivalent_wavevectors": 4, "frequency_cm-1": 42, "speed_km_per_s": 4.0, "lifetime_ps": 11, "percent_of_heat": 2.0}, {"branch": 3, "at": "q = (0, 1/9, 1/9)", "equivalent_wavevectors": 4, "frequency_cm-1": 74, "speed_km_per_s": 6.7, "lifetime_ps": 3.4, "percent_of_heat": 1.8}, {"branch": 2, "at": "q = (0, 0, 1/9)", "equivalent_wavevectors": 2, "frequency_cm-1": 33, "speed_km_per_s": 4.6, "lifetime_ps": 13, "percent_of_heat": 1.8}], "heat_capacity_weighted_anharmonic_linewidth_percent_of_frequency": 4.1, "cubic_forces_at_classical_thermal_displacements_percent_of_harmonic": 14, "four_phonon_percent_of_heat_carrying_phonons_scattering": 10, "tunnelling_percent_of_conductivity": 37}, "structure": {"cell": {"a": 7.712, "b": 5.474, "c": 5.499}, "sites": [["Sr", "2a", 0, 0.2512, 0], ["Ca", "2b", 0.5, 0.2449, 0.0496], ["Ti", "4c", 0.255, 0.2541, 0.5239], ["O", "2a", 0, 0.2049, 0.5101], ["O", "2b", 0.5, 0.3168, 0.4894], ["O", "4c", 0.2286, 0.4738, 0.2286], ["O", "4c", 0.287, 0.0289, 0.783]], "relaxed_in": "r²SCAN", "starting_structure": "a calculated one from the Alexandria database"}, "ground_state": {"method": "r²SCAN", "program": "dft", "energy_above_hull_meV_per_atom": 13, "magnetic_order": "none"}, "notes_on_the_results": {"notes": ["The conductivity would be 8% higher without four-phonon scattering, and 1% lower in the relaxation-time approximation.", "Our own correction for the longest sound waves, which phono3py's mesh samples poorly, gives 7% of the conductivity.", "The grains' walls are taken to scatter every phonon. The conductivity in grains includes 1.3 W/(m K) of tunnelling, which was calculated again with the walls' scattering added to the modes' widths. The values by axis within one grain include tunnelling.", "Tunnelling isn't calculated again for the mean values without four-phonon scattering and with one isotope of each element, but is held at 1.3 W/(m K).", "By the fitted force constants, the lowest optical mode at Γ is 90 cm⁻¹, with 82% of its kinetic energy on O (40% on O3 and 28% on O4); and the lowest mode of the waves that double the cell, at q = (1/2, 0, 0), is 79 cm⁻¹, moving the atoms mostly along c, with 67% of its kinetic energy on Sr, 17% on Ti and 15% on O (13% on O3). A mode can be low because its atoms are heavy, so these shares needn't show which atom is held most loosely. But a separate calculation by frozen waves gave 64 cm⁻¹ for the lowest optical mode at Γ. So at least one of the two calculations is off there, and the conductivity may be too.", "At 300 K its phonons are strongly damped. Heat then also shifts their frequencies, which is left out, and can change the value by a third or more.", "A separate calculation of its harmonic spectrum, by frozen waves, found no imaginary mode at its own wavevectors."]}, "run_times": {"this_property": ["Drawing of randomly displaced supercells: 2 s on 4 vCPUs (AMD EPYC).", "r²SCAN single point, 70 runs: from 8 s (60 atoms, 2×2×2 k-mesh) to 23 s (100 atoms, 6 k-points) on 16 vCPUs (AMD EPYC), summing to 16 min.", "r²SCAN single point, 4 runs (60 atoms, 6 k-points): 20 to 22 s each on 4 vCPUs (AMD EPYC), summing to 83 s.", "r²SCAN DFPT permittivity and Born charges with their ground state (20 atoms, 72 k-points, further k-points of its own for the field's response): 21 s on 16 vCPUs (AMD EPYC).", "phono3py and FourPhonon, phonon Boltzmann transport with three-phonon scattering and randomly sampled four-phonon processes, after a fit of force constants to given forces (20 atoms, 405 three-phonon q-points): 6.0 min on 16 vCPUs (AMD EPYC).", "Together these used 6.1 vCPU-hours."]}}